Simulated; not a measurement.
{"formula": "FeCo", "space_group": "Pm-3m", "property": "surface energy and work function", "of": {"face": "(1 1 0)", "termination": "FeCo, with FeCo at 2.01 Å beneath it as cut"}, "method": {"name": "r²SCAN on a slab", "program": "dft", "known_error": "In our r²SCAN tests on four faces of Fe and Ni, work functions were 0.25 to 1.0 eV too low, and Fe's mean surface energy matched measurement; other magnets' are untested."}, "notes": ["The slab was started in the crystal's magnetic order, and no other was tried at the face.", "The surface stress is rough: in our test on one face of a metal, it went from 0.8 to 1.9 N/m with the mesh and the thickness.", "The moments are sizes, for each element's outermost atoms, however deep those lie. Each is within a sphere whose radius is about 0.4 of its atom's shortest bond, so a change in that bond at the face changes the value by that alone.", "The cut breaks 35.1 Fe–Co (2.46 Å), 17.6 Co–Co (2.84 Å) and 17.6 Fe–Fe (2.84 Å) bonds per nm², for the two new faces together.", "The slab is bare and stoichiometric. A learned potential (PET-OMat) chose its cut and starting positions, from which r²SCAN relaxed it. A reconstruction may have been missed, and no other thickness was tried.", "The remaining notes are on the crystal's structure and ground state.", "r²SCAN can give a metal moments that are too large, or that the real one lacks, and can choose the wrong order."], "values": {"surface_energy_J_per_m2": 2.67, "work_function_eV": 4.92, "tensile_surface_stress_averaged_over_directions_N_per_m": 2.5, "outer_atoms_move_out_from_slab_middle_A": {"Fe": 0.0, "Co": -0.1}, "moment_within_spheres_of_topmost_atoms_μB": {"Fe": 3.14, "Co": 1.94}, "their_moment_within_spheres_in_the_crystal_μB": {"Fe": 3.09, "Co": 1.96}}, "structure": {"cell": {"a": 2.838}, "sites": [["Fe", "1a", 0, 0, 0], ["Co", "1b", 0.5, 0.5, 0.5]], "relaxed_in": "r²SCAN", "starting_structure": "a measured one from the Crystallography Open Database", "slab": {"atoms": 14, "thickness_A": 14.0, "surface_cell": {"a": 2.84, "b": 4.01, "gamma": 90.0}}}, "ground_state": {"method": "r²SCAN", "program": "dft", "energy_above_hull_meV_per_atom": 0, "magnetic_order": "ferromagnetic"}, "run_times": {"this_property": ["The learned potential PET-OMat, first guess at the structure, which DFT may not use (2 atoms): 12 s on 4 vCPUs (AMD EPYC).", "The learned potential PET-OMat, screening and relaxations of candidate slabs, 3 runs (at most 96 atoms): from 18 s (1 face) to 40 s (7 faces) on 16 vCPUs (AMD EPYC), summing to 80 s.", "r²SCAN relaxation in a fixed cell, 4 runs (spin-polarised, cell with vacuum, 4 steps): from 43 s (10 atoms, 169 k-points) to 4.9 min (28 atoms, 54 k-points) on 16 vCPUs, summing to 9.5 min.", "r²SCAN single point, 4 runs (spin-polarised, cell with vacuum): from 42 s (14 atoms, 196 k-points) to 6.8 min (28 atoms, 112 k-points) on 16 vCPUs (AMD EPYC), summing to 9.8 min.", "r²SCAN single point, 4 runs (spin-polarised): from 54 s (2 atoms, 9,200 k-points) to 15 min (4 atoms, 4,480 k-points) on 4 vCPUs (Intel Xeon), summing to 21 min.", "Together these used 6.9 vCPU-hours.", "These runs were for 4 cuts of its faces together."]}}